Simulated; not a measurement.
{"formula": "Mg2P2Se6", "space_group": "R-3", "property": "point defect", "of": {"defect": "Mg vacancy"}, "method": {"name": "r²SCAN+rVV10 supercell at one k-point, searched from several starting structures in PBEsol, corrected for its size, and set against HSE06's band edges", "program": "VASP 6.6.1, with our DFT code for the band edges and the permittivity, and pydefect 0.10.1 for the correction", "known_error": "This sort of defect wasn't checked systematically, but donors' levels deeper than 0.1 eV were 0.4 eV from measured ones on average, and anion vacancies' 0.6 eV; formation energies were 0.5 eV off for Schottky and Frenkel pairs, nearly all in halides, and a like calculation of neutral oxygen vacancies was 0.8 eV off."}, "notes": ["Charges from +2 to −2 were calculated, in a supercell of 50 atoms whose images lie 10.0 Å apart. There, at one mean-value k-point, away from Γ, VASP relaxed 17 defect structures with PBEsol, and then, with r²SCAN+rVV10, the best at each charge that the defect held. A relaxation stops, often at its first step in the second functional, once it is predicted to gain under 4 meV more in the first or 8 meV in the second, and that gain is counted. One that runs out of steps may have up to 50 meV left. The size correction (after Kumagai and Oba) uses a static permittivity of 5.0 to 10.5 by axis.", "Two or more of the vacancy's holes can bond the anions around it in many ways, and the search began from few of those. In our tests on cations' vacancies a wider one lowered some states by over 1 eV, and changed the stable charges of 25 of 38, mostly by adding a positive one low in the gap. So at the charges that hold that many holes the energy may be too high, and a stable charge or a level may be missing or wrong.", "The remaining notes are on the crystal's structure and ground state.", "The gap in r²SCAN+rVV10 is typically 20 to 30% too narrow, by our tests."], "caution": "Some of these results are doubtful; see the notes after them.", "structure": {"cell": {"a": 6.394, "c": 20.234}, "sites": [["Mg", "6c", 0, 0, 0.1678], ["P", "6c", 0, 0, 0.4451], ["Se", "18f", 0.0016, 0.3384, 0.2514]], "relaxed_in": "r²SCAN+rVV10", "starting_structure": "a measured one from the Crystallography Open Database"}, "values": {"host_band_gap_eV": 3.01, "stable_charges": [1, 0, -1, -2], "further_charges_may_be_stable": true, "transition_levels": [{"charges": "+1/0", "above_valence_band_eV": 0.28, "below_conduction_band_eV": 2.73}, {"charges": "0/-1", "above_valence_band_eV": null, "below_conduction_band_eV": null}, {"charges": "-1/-2", "above_valence_band_eV": null, "below_conduction_band_eV": null}], "formation_energy_with_fermi_level_at_valence_band_top_eV": {"+1": 1.35, "0": 1.63, "-1": null, "-2": 3.35}, "formation_energy_with_fermi_level_in_mid_gap_eV": 0.35, "growth_for_these_energies": {"favours_the_defect": "most", "chemical_potentials_from_elements_at_0_K_eV": {"Mg": -3.46}, "in_equilibrium_with": ["solid P₂Se₇ (structure by analogy)", "solid P₂Se₃ (structure by analogy)"]}, "opposite_growth": {"chemical_potentials_from_elements_at_0_K_eV": {"Mg": -2.6}, "in_equilibrium_with": ["elemental P", "solid MgSe from the Materials Project"], "adds_to_formation_energy_eV": 0.87}, "unpaired_electrons": {"+1": 1, "0": 0, "-1": 1, "-2": 0}}, "ground_state": {"method": "r²SCAN+rVV10", "program": "our DFT code", "energy_above_hull_meV_per_atom": 0, "magnetic_order": "none"}, "notes_on_the_results": {"notes": ["Aligned by the mean electrostatic potential, HSE06's valence-band top lies 0.33 eV below r²SCAN+rVV10's, and its conduction-band bottom 0.24 eV above r²SCAN+rVV10's, whose gap is 2.44 eV with the supercell's settings. Unless it is said below, a deep level stays put while those edges move, so its depth changes by that edge's shift.", "It isn't clear whether one of its orbitals shifts with a band edge from r²SCAN to HSE06, which leaves its level (−1/−2) unsettled.", "At a charge of 0, its 6 nearest Se (at first 2.74 Å away) move by up to 0.2 Å outwards and 0.8 Å inwards. At a charge of −1, with one unpaired electron and 73% of the atoms' spin on five Se, its 6 nearest Se (at first 2.74 Å away) move by up to 0.1 Å outwards and 0.2 Å inwards. At a charge of +1, with one unpaired electron and 64% of the atoms' spin on four Se, its 6 nearest Se (at first 2.74 Å away) move by up to 0.2 Å outwards and 0.8 Å inwards. At a charge of −2, its 6 nearest Se (at first 2.74 Å away) move by under 0.05 Å on average.", "At a charge of −1 the defect can capture an electron from the conduction-band bottom, which frees 1.96 eV. Its luminescence isn't settled, since its level (−1/−2) turns on whether one of its orbitals moves with a band edge, which is in doubt, so these numbers are only for information. The atoms then move, by 2.7 amu^½ Å in mass-weighted distance, and give 0.19 eV to phonons, so the emission peaks at 1.77 eV. Of that relaxation, 0.09 eV is the correction for the cell's size, mostly for the ions' polarisation beyond it. The motion and its forces are only those within the cell. By the forces that set off that motion, the phonons' mean energy is 35 meV, and so the Huang–Rhys factor is 5.4. That makes the band 0.19 eV wide at half its height in the cold, and 0.25 eV at 300 K. The two states' parabolas cross 4.1 eV up, which is the classical barrier to capture without light. Any error in HSE06's gap passes into these energies.", "These numbers aren't settled, and are only for information. With the Fermi level at the valence-band top, the formation energy came out at 2.23 eV at a charge of +2 and 2.30 eV at −1. Counted from the valence-band top, the runs put the level (0/−1) at 0.67 eV and the level (−1/−2) at 1.05 eV.", "With the Fermi level less than 1.33 eV below the conduction-band bottom its energy is below zero, so it would form until it had pushed the Fermi level back.", "The level (+1/0) lies inside r²SCAN's own valence band, and would leave the gap if it moved with that edge to HSE06's. HSE06 often makes so wide a gap too narrow, by a few tenths of an eV or, in the widest, by over 2 eV, so levels may lie further from one edge or both than is given, and one just inside the true gap may be missed. The edges' error also passes into the formation energies of charged states, and of those with a shallow or localised carrier."]}, "run_times": {"this_property": ["Our DFT code, r²SCAN single point, 2 runs (10 atoms): 6 s (50 k-points) and 24 s (196 k-points) on 4 vCPUs (Intel Xeon).", "Our DFT code, r²SCAN single point with band energies, 4 runs (10 atoms): from 7 s (50 k-points, bands at 45 k-points) to 22 s (50 k-points, bands at 65 k-points) on 4 vCPUs, summing to 48 s.", "Our DFT code, HSE06 single point with band energies (10 atoms, 50 k-points, bands at 4 k-points): 74 s on 16 vCPUs (AMD EPYC).", "Our DFT code, r²SCAN DFPT Γ-point phonons, permittivity and Born charges with their ground state (10 atoms, 81 k-points, further k-points of its own for the field's response): 52 s on 16 vCPUs (AMD EPYC).", "pydefect, finite-size charge corrections, 18 runs: 2 to 4 s each on 4 vCPUs, summing to 41 s.", "Its runs, timed or not, include those on the perfect crystal, and any on an element, but not those behind its hull of competing phases."]}}